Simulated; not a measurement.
{"formula": "Ca2FeNbO6", "space_group": "P2_1/c", "property": "magnetic ground state among collinear orders", "method": {"name": "r²SCAN+U (U = 2.5 eV on Fe)", "program": "dft", "known_error": "On oxides and halides with a U in our tests, it told rightly whether a magnet has a net moment or is an antiferromagnet in 158 of 184, missed measured ordered moments by 0.3 μB on average, and gave an order to 10 of 11 that really have none. Its competing phases and elements may have used one too. Put on one zero, their energies agreed within 0.13 meV per atom in nine of ten, but about one magnetic run in fifty ended in another state."}, "notes": ["The moments are spins alone, and a site's is that within a sphere whose radius is about 0.4 of its atom's shortest bond.", "A label such as O1 counts that element's sites, in the structure's order.", "In our tests on oxides, the gap in r²SCAN with a U missed measured ones by 0.5 eV on average, and was about as often too wide as too narrow."], "caution": "Some of these results are doubtful; see the notes after them.", "structure": {"cell": {"a": 5.425, "b": 5.569, "c": 9.439, "beta": 124.91}, "sites": [["Ca", "4e", 0.237, 0.0495, 0.7486], ["Fe", "2a", 0, 0, 0], ["Nb", "2d", 0.5, 0, 0.5], ["O", "4e", 0.1605, 0.2025, 0.4544], ["O", "4e", 0.251, 0.7084, 0.4518], ["O", "4e", 0.3416, 0.0272, 0.2521]], "relaxed_in": "r²SCAN+U (U = 2.5 eV on Fe)", "starting_structure": "a calculated one from the Alexandria database"}, "values": {"magnetic_order": "antiferromagnetic", "kind_of_order_is_decided_in_this_method": true, "net_moment_μB_per_formula_unit": 0.0, "site_moments_μB": {"Fe": [4.01, -4.01], "O1": [0.08, -0.08], "O2": [0.09, -0.09], "O3": [0.08, -0.08]}, "list_of_orders": [{"order": "the ground state's order (spins opposed in all of the Fe–Fe pairs at 5.43 Å, half at 5.49 Å and none at 5.57 Å)", "energy_meV_per_magnetic_atom": -21}, {"order": "spins opposed in none of the Fe–Fe pairs at 5.43 Å, half at 5.49 Å and all at 5.57 Å", "energy_meV_per_magnetic_atom": -16.6}, {"order": "spins opposed in none of the Fe–Fe pairs at 5.43 Å, half at 5.49 Å and none at 5.57 Å", "energy_meV_per_magnetic_atom": -9.4}, {"order": "spins opposed in none of the Fe–Fe pairs at 5.43 Å, all at 5.49 Å and none at 5.57 Å", "energy_meV_per_magnetic_atom": -8.7}, {"order": "parallel spins", "energy_meV_per_magnetic_atom": 0}]}, "ground_state": {"method": "r²SCAN+U", "program": "dft", "energy_above_hull_meV_per_atom": 0}, "notes_on_the_results": {"notes": ["By their coarse meshes of k-points, the list's energies can be several meV off.", "Spins are opposed in all of the Fe–Fe pairs at 5.43 Å and in half at 5.49 Å. The spins form alternating (1 0 −2) layers, 4.4 Å apart.", "This is the lowest state found from nine collinear starts. The list's distances and energies, per Fe, are from rougher runs with fewer k-points, on the structure relaxed from parallel spins. With the full k-points, and relaxed only where that promised a gain, this state lies 21 meV per Fe below parallel spins. Relaxing this order promised next to no gain, so its structure is the one to which the parallel start relaxed. The list leaves out further states, from −16.2 up."]}}